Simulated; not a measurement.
{"formula": "TiPd3", "space_group": "P6_3/mmc", "property": "surface energy and work function", "of": {"face": "(1 0 -1 1)", "terminations": ["half a plane of Pd, with TiPd3 at 0.35 Å beneath it as cut", "half a plane of Pd, with TiPd at 1.40 Å beneath it as cut"]}, "method": {"name": "r²SCAN on a slab", "program": "dft", "known_error": "In our r²SCAN tests, work functions were 0.2 eV too low on average and up to 0.7 (37 faces of 16 crystals), and five elements' mean surface energies within 21% of measurement; compounds' are untested."}, "notes": ["The surface stress is rough: in our test on one face of a metal, it went from 0.8 to 1.9 N/m with the mesh and the thickness.", "The cut leaves half of one plane on each side, and a face that ends in a whole plane can have very different values.", "The cut breaks 28.5 Pd–Pd (2.75 to 2.76 Å) and 25.0 Ti–Pd (2.75 Å) bonds per nm², for the two new faces together.", "The slab's two sides differ, so its energy and stress are their means, and any pair of numbers is in the order of the terminations.", "The slab is bare and stoichiometric. A learned potential (PET-OMat) chose its cut and starting positions, from which r²SCAN relaxed it, with its middle held. A reconstruction may have been missed, and no other thickness was tried."], "values": {"mean_surface_energy_J_per_m2": 2.01, "work_function_eV": [4.5, 4.61], "mean_tensile_surface_stress_averaged_over_directions_N_per_m": 1.7, "outer_atoms_move_out_from_slab_middle_A": [{"Pd": -0.05}, {"Pd": -0.21}]}, "structure": {"cell": {"a": 5.506, "c": 8.993}, "sites": [["Ti", "2a", 0, 0, 0], ["Ti", "2c", "1/3", "2/3", 0.25], ["Pd", "6g", 0.5, 0, 0], ["Pd", "6h", 0.8336, 0.6672, 0.25]], "relaxed_in": "r²SCAN", "starting_structure": "a calculated one from the Materials Project", "slab": {"atoms": 96, "thickness_A": 12.6, "surface_cell": {"a": 5.51, "b": 20.36, "gamma": 90.0}}}, "ground_state": {"method": "r²SCAN", "program": "dft", "energy_above_hull_meV_per_atom": 0, "magnetic_order": "none"}, "notes_on_the_results": {"notes": ["Another cut of this face gives 1.98 J/m², as the mean of its two sides."]}, "run_times": {"this_property": ["The learned potential PET-OMat, first guess at the structure, which DFT may not use (16 atoms): 8 s on 4 vCPUs (AMD EPYC).", "The learned potential PET-OMat, screening and relaxations of candidate slabs, 3 runs (at most 112 atoms): from 73 s (1 face) to 2.4 min (13 faces) on 16 vCPUs (AMD EPYC), summing to 4.9 min.", "r²SCAN relaxation in a fixed cell, 4 runs (cell with vacuum): from 35 s (32 atoms, 49 k-points, 5 steps) to 6.9 min (96 atoms, 14 k-points, 5 steps) on 16 vCPUs (AMD EPYC), summing to 10 min.", "r²SCAN single point, 8 runs: from 13 s (16 atoms, 800 k-points) to 4.1 min (96 atoms, 30 k-points, cell with vacuum) on 16 vCPUs, summing to 12 min.", "Together these used 7.2 vCPU-hours.", "These runs were for 4 cuts of its faces together."]}}